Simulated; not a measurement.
{"formula": "Sc5Rh6Cu", "space_group": "Immm", "property": "electric field gradients and quadrupole couplings", "method": {"name": "r²SCAN", "program": "dft", "known_error": "In our tests on 74 crystals, 83 quadrupole couplings of various elements lay typically 10% from the measured ones, and within 25% four times in five, though small ones can be far off."}, "notes": ["The gradients are for atoms at rest. Vzz is the tensor's principal value of largest size. A coupling is the size of eQVzz/h, for the isotope's tabulated quadrupole moment Q (Stone, IAEA, INDC(NDS)-0833, 2021). A site's number counts its element's sites in the structure's order."], "caution": "Some of these results are doubtful; see the notes after them.", "values": {"sites": {"Sc1": {"Vzz_1e21_V_per_m2": -1.31, "asymmetry": 0.95, "isotope": "45Sc", "quadrupole_coupling_size_MHz": 6.96, "highest_NQR_line_MHz": 1.35}, "Sc2": {"Vzz_1e21_V_per_m2": -0.37, "asymmetry": 0.26, "isotope": "45Sc", "quadrupole_coupling_size_MHz": 1.95, "highest_NQR_line_MHz": 0.414}, "Sc3": {"Vzz_1e21_V_per_m2": 0.24, "asymmetry": 0.12, "isotope": "45Sc", "quadrupole_coupling_size_MHz": 1.26, "highest_NQR_line_MHz": 0.269}, "Rh1": {"Vzz_1e21_V_per_m2": -6.31, "asymmetry": 0.94}, "Rh2": {"Vzz_1e21_V_per_m2": -6.9, "asymmetry": 0.33}, "Cu": {"Vzz_1e21_V_per_m2": 0.33, "asymmetry": 0.9, "Vzz_axis": "along a", "isotope": "63Cu", "quadrupole_coupling_size_MHz": 1.76, "highest_NQR_line_MHz": 0.991}}}, "structure": {"cell": {"a": 4.439, "b": 6.397, "c": 13.342}, "sites": [["Sc", "2a", 0, 0, 0], ["Sc", "4i", 0, 0, 0.3473], ["Sc", "4j", 0.5, 0, 0.1715], ["Rh", "4h", 0, 0.2584, 0.5], ["Rh", "8l", 0, 0.2492, 0.1661], ["Cu", "2d", 0.5, 0, 0.5]], "relaxed_in": "r²SCAN", "starting_structure": "a guess, made by putting other elements into another crystal's structure, and relaxing or resizing it with learned potentials"}, "ground_state": {"method": "r²SCAN", "program": "dft", "energy_above_hull_meV_per_atom": 0, "magnetic_order": "none"}, "notes_on_the_results": {"notes": ["At Cu, a coarser mesh of k-points changes the gradient by 8%.", "By Löwdin's projections, Cu's d orbitals hold 9.74 electrons, and dxy + dx²−y² − (dxz + dyz)/2 − dz² is −0.01, with z along the axis of Vzz. These counts move charge from anions to cations, so they compare only between sites with like neighbours, and to about 0.03 electron. A positive imbalance makes Vzz more positive, but uneven p orbitals, which aren't counted, often outweigh it.", "At Sc1, Sc2, Sc3, Rh1 and Rh2, a coarser mesh of k-points may change the gradient by up to a quarter, or by 0.04 × 10²¹ V/m² where it is small.", "Where the asymmetry is near 1, Vzz's sign and axis say little."]}, "run_times": {"this_property": ["r²SCAN single point with electric field gradients, 2 runs (12 atoms): 16 s (480 k-points) and 21 s (960 k-points) on 16 vCPUs (AMD EPYC).", "r²SCAN single point (12 atoms, 480 k-points): 14 s on 16 vCPUs (AMD EPYC).", "Together these used 14 vCPU-minutes."]}}